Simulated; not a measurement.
{"formula": "Na4BeAlSi4O12Cl", "space_group": "I-4", "property": "large polarons", "method": {"name": "r²SCAN, by Fröhlich's model and Feynman's solution of it, from the band masses, the Born charges and the vibrations at Γ", "program": "dft", "known_error": "In our tests on six simple semiconductors and halides, the electrons' coupling lay within 20% of the value that follows from measurements in five (listed by Devreese, arXiv:cond-mat/0004497) and was half of it in CuCl (whose measured phonon we took from memory), and holes, edges of d or f bands and compounds of Pb, Bi or Po weren't tested."}, "notes": ["Masses are in electron masses, at the polar phonons' energy from each band edge, and α is the Fröhlich coupling. The model leaves out short-range forces, which can trap a carrier whatever its α.", "Here k is in the reciprocal vectors of the cell that is given.", "The remaining notes are on the crystal's structure and ground state.", "The gap in r²SCAN is typically 20 to 30% too narrow, by our tests."], "caution": "Some of these results are doubtful; see the notes after them.", "structure": {"cell": {"a": 8.623, "c": 8.869}, "sites": [["Na", "8g", 0.1543, 0.3015, 0.0677], ["Be", "2a", 0, 0, 0], ["Al", "2b", 0, 0, 0.5], ["Si", "8g", 0.0141, 0.2464, 0.7541], ["O", "8g", 0.0385, 0.8474, 0.8992], ["O", "8g", 0.0783, 0.1476, 0.6125], ["O", "8g", 0.1329, 0.6508, 0.6909], ["Cl", "2c", 0, 0.5, 0.25]], "relaxed_in": "r²SCAN", "starting_structure": "a measured one from the Crystallography Open Database"}, "values": {"electron_frohlich_coupling": 2.63, "electron_polaron_binding_meV": 175, "electron_polaron_mass_m_e": 0.87, "hole_frohlich_coupling": 11.9, "hole_polaron_binding_meV": null, "hole_polaron_mass_m_e": null, "mean_longitudinal_polar_phonon_meV": 64}, "ground_state": {"method": "r²SCAN", "program": "dft", "energy_above_hull_meV_per_atom": 0, "magnetic_order": "none"}, "notes_on_the_results": {"notes": ["ε∞ is 2.25 and ε₀ is 4.77, and 1/ε∞ − 1/ε₀, as a mean over directions, is 0.235. The longitudinal polar modes that screen most lie between 23 and 139 meV. One mean stands for them only roughly.", "Electrons, at Γ: the conductivity mass is 0.51, and α uses ⟨√m⟩² = 0.51. Summed over the polar modes, α is 2.63, and with a mean phonon of 64 meV the length √(ħ/2mω) is 10.8 Å. The polaron is bound by 175 meV, and its mass is 0.87.", "Holes, at the zone-boundary point k = (0, 0, 1): the conductivity mass is 11, and α uses ⟨√m⟩² = 10, over 2 bands. Summed over the polar modes, α is 11.89, and with a mean phonon of 64 meV the length √(ħ/2mω) is 2.4 Å. The polaron is bound by 1150 meV, and its mass is 3200. The bands' mixing, which is left out, would make the polaron heavier. By direction and band, the masses run from about 6.2 to 20 or more, so one mass stands for them only roughly. The polaron's binding and mass count as no value, since so strongly coupled a carrier may well trap itself and hop, which a large polaron's model doesn't describe.", "The remaining notes are on the crystal's structure and ground state.", "Learned potentials relaxed some other structures of this formula and put them higher, and DFT didn't calculate them, so one may still be lower."]}, "run_times": {"this_property": ["r²SCAN DFPT Γ-point phonons, permittivity and Born charges with their ground state (23 atoms, 3×3×3 k-mesh, further k-points of its own for the field's response): 35 s on 16 vCPUs (AMD EPYC).", "r²SCAN single point with band energies, 2 runs (23 atoms, 3×3×3 k-mesh, bands at 49 k-points): 11 to 12 s each on 16 vCPUs (AMD EPYC).", "Together these used 15 vCPU-minutes."]}}